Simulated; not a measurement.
{"formula": "Rb2K2BeP2", "space_group": "R-3m", "property": "band gap under pressure", "method": {"name": "r²SCAN+rVV10, from cells of slightly less and more volume with the shape and atoms relaxed, at 0 K", "program": "dft", "known_error": "In our tests of r²SCAN on nine mostly stiff crystals without moments, the gap's dE/d ln V was on average 1.0 eV from the measured one and its dE/dP 7 meV per GPa, though a soft crystal's error per GPa can be many times that."}, "notes": ["The remaining notes are on the crystal's structure and ground state.", "The gap in r²SCAN+rVV10 is typically 20 to 30% too narrow, by our tests."], "structure": {"cell": {"a": 5.596, "c": 26.03}, "sites": [["Rb", "6c", 0, 0, 0.208], ["K", "6c", 0, 0, 0.3735], ["Be", "3a", 0, 0, 0], ["P", "6c", 0, 0, 0.0762]], "relaxed_in": "r²SCAN+rVV10", "starting_structure": "a calculated one, made by putting other elements into a structure from the Materials Project or the Crystallography Open Database and relaxing it with the learned potential PET-OMat"}, "values": {"gap_slope_with_pressure_meV_per_GPa": 142, "gap_slope_with_log_volume_eV": -2.67, "least_direct_gap_slope_with_log_volume_eV": -3.1, "hydrostatic_bulk_modulus_GPa": 18.8}, "ground_state": {"method": "r²SCAN+rVV10", "program": "dft", "energy_above_hull_meV_per_atom": 1, "band_gap_eV": 1.31, "magnetic_order": "none"}, "notes_on_the_results": {"notes": ["With 2% less and more volume (steps of 0.02 in ln V), and the shape and atoms relaxed, the pressure changes by +0.39 and −0.36 GPa, which is a bulk modulus of 18.8 GPa. Each 1% of volume changes a by 0.37% and c by 0.27%.", "The r²SCAN+rVV10 gap changes by +54 meV when squeezed and by −53 meV when stretched, so dE/d ln V is −2.67 eV and dE/dP is 141.9 meV per GPa.", "The least direct gap changes by +63 meV when squeezed and by −61 meV when stretched, so its dE/d ln V is −3.10 eV and its dE/dP is 164.6 meV per GPa."]}, "run_times": {"this_property": ["r²SCAN+rVV10 relaxation in a fixed cell, 5 runs (7 atoms, 196 k-points): from 5 s to 10 s (both of those: 2 steps) on 16 vCPUs (Intel Xeon), summing to 39 s.", "r²SCAN+rVV10 single point with band energies, 3 runs (7 atoms, 49 k-points, bands at 27 k-points): 8 to 9 s each on 4 vCPUs (Intel Xeon), summing to 26 s.", "Together these used 12 vCPU-minutes."]}}